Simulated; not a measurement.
{"formula": "Ti2NbIr", "space_group": "Ama2", "property": "magnetic moments under pressure", "method": {"name": "r²SCAN, from cells of slightly less and more volume with the shape and atoms relaxed, at 0 K", "program": "dft", "known_error": "In our tests of r²SCAN on three strongly magnetic metals, the net moment's fall with pressure was within 12% of the measured one in two of them, but three times too small in YFe₂, and in 29 crystals whose d ln m/d ln V was 1 or more, another meta-GGA found no magnetic order in half, and typically differed by a factor of two in the rest."}, "notes": ["The values leave out spin–orbit coupling."], "caution": "The crystal's structure or ground state is in some doubt; see the notes after the results.", "structure": {"cell": {"a": 5.097, "b": 7.109, "c": 7.092}, "sites": [["Ti", "4a", 0, 0, 0], ["Ti", "4b", 0.25, 0.1233, 0.3705], ["Nb", "4b", 0.25, 0.3725, 0.1201], ["Ir", "4b", 0.25, 0.2479, 0.7466]], "relaxed_in": "r²SCAN", "starting_structure": "a calculated one from the Open Quantum Materials Database"}, "values": {"log_moment_slope_with_log_volume": 1.39, "hydrostatic_bulk_modulus_GPa": 197}, "ground_state": {"method": "r²SCAN", "program": "dft", "energy_above_hull_meV_per_atom": 0, "magnetic_order": "antiferromagnetic", "kind_of_order_is_decided_in_this_method": false}, "notes_on_the_results": {"notes": ["With 2% less and more volume (steps of 0.02 in ln V), and the shape and atoms relaxed, in the same magnetic order, the pressure changes by +4.10 and −3.78 GPa, which is a bulk modulus of 197 GPa. Each 1% of volume changes a by 0.36%, b by 0.33% and c by 0.31%.", "The integral of the spin density's size, which is 0.12 μB per atom, changes by −2.70% when squeezed and by +2.84% when stretched, so d ln m/d ln V is 1.39.", "The remaining notes are on the crystal's structure and ground state.", "Learned potentials relaxed some other structures of this formula and put them higher, and DFT didn't calculate them, so one may still be lower.", "The magnetic order is undecided, since the lowest states are too close to rank with confidence. DFT often gives a metal weak moments that the real one lacks, so this one's may not be real."]}, "run_times": {"this_property": ["r²SCAN relaxation in a fixed cell, 6 runs (16 atoms, 350 k-points, spin-polarised): from 40 s to 1.9 min (both of those: 4 steps) on 16 vCPUs, summing to 7.9 min."]}}